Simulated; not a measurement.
{"formula": "K2TlInTe4", "space_group": "I-42m", "property": "refractive index and optical absorption", "method": {"name": "r²SCAN+rVV10 by independent particles, moved to HSE06's gap, without excitons, local fields, phonons or spin–orbit coupling", "program": "dft", "known_error": "In our tests on 54 crystals with direct gaps over 1.2 eV, it missed the refractive index measured below the gap by 3% on average, while Abbe numbers were about a quarter too high, and absorption near the edge was often only half the measured."}, "notes": ["If p, d or f levels of Tl and Te form a band edge, spin–orbit coupling mixes them, which can brighten a weak or forbidden transition, though not one that parity forbids, and can shrink the spread between polarisations.", "The onsets share the error of HSE06's gap. In our tests on 56 compounds of Tl, Pb or Bi, HSE06 without spin–orbit coupling missed the measured gap by 0.5 eV on average, and was usually too wide.", "Coordinates of k are in the reciprocal axes of the conventional cell.", "The remaining notes are on the crystal's structure and ground state.", "Without spin–orbit coupling, a narrow gap in r²SCAN+rVV10 of a compound of Sb, Te, Hg or Tl can be too wide as well as too narrow."], "structure": {"cell": {"a": 8.598, "c": 7.382}, "sites": [["K", "4c", 0, 0.5, 0], ["Tl", "2a", 0, 0, 0], ["In", "2b", 0, 0, 0.5], ["Te", "8i", 0.1799, 0.1799, 0.2569]], "relaxed_in": "r²SCAN+rVV10", "starting_structure": "a calculated one from the Alexandria database"}, "values": {"refractive_index_at_long_wavelengths": 2.88, "electronic_permittivity": 8.32, "refractive_index_at_589_nm": 4.05, "refractive_index_at_589_nm_by_polarisation": {"across c": 3.96, "along c": 4.24}, "birefringence_at_long_wavelengths": 0.373, "birefringence_at_589_nm": 0.275, "abbe_number": null, "onset_of_direct_absorption_at_1_per_μm_eV": 1.89, "onset_above_band_gap_eV": 0.84, "onset_of_direct_absorption_at_10_per_μm_eV": 2.13, "direct_absorption_at_589_nm_per_μm": 8.0, "efficiency_of_an_ideal_solar_cell_0.5_μm_thick_by_direct_absorption_percent": 12.4}, "ground_state": {"method": "r²SCAN+rVV10", "program": "dft", "energy_above_hull_meV_per_atom": 4, "magnetic_order": "none"}, "notes_on_the_results": {"notes": ["Every transition is moved up by 0.46 eV, which makes the least direct gap 1.36 eV, as in HSE06. The band gap in HSE06 is 1.06 eV, and without phonons nothing is absorbed between the two.", "The transition across r²SCAN+rVV10's least direct gap, at the zone-boundary point k = (1, 0, 0), is forbidden or nearly so: its Kane energy 2|p|²/m is under 0.01 eV. The first transition at that point whose mean Kane energy is 1 eV or more lies 0.94 eV higher.", "Direct absorption that is under 1 per μm, but can still matter in a thick piece, begins at the least direct gap of 1.36 eV.", "Some polarisation reaches 1 per μm at 1.87 eV, and at 2.06 eV all of them do, a spread of 0.19 eV. By axis, it is first reached at 1.87 eV across c and 2.06 eV along c.", "Up to 8 eV, the mean ε₂, smoothed by 0.1 eV, has peaks of 11 at 2.6 eV, 8.2 at 3.5 eV and 11 at 5.6 eV.", "Light of 589 nm lies above the direct gap, so the index there is the real part of a complex one, which we haven't tested and which can change fast with the wavelength. The mean index doesn't rise from 656 nm to 486, where it is 3.63 and 3.60, so it has no Abbe number.", "Sunlight (AM1.5G) offers 45.3 mA/cm² above the band gap of 1.06 eV, of which a film 500 nm thick on a mirror, with no reflection at its front, absorbs 18.2 by direct transitions. With only the radiative loss of a perfect absorber with that gap, a film's efficiency would be 12.4%. With so indirect a gap a real film also absorbs with a phonon's help, as silicon does, and could be far more efficient.", "Spin–orbit coupling, which is left out, narrows the band gap by 0.15 eV, but hardly changes the least direct one."]}, "run_times": {"this_property": ["HSE06 single point with band energies (8 atoms, 4×4×4 k-mesh, bands at 4 k-points): 42 s on 16 vCPUs (Intel Xeon).", "r²SCAN+rVV10 single point with independent-particle optics (8 atoms, 5×5×5 k-mesh, 102 bands, k·p interpolation between the k-points): 82 s on 4 vCPUs (Intel Xeon).", "r²SCAN+rVV10 single point with independent-particle optics (8 atoms, 5×5×5 k-mesh, 1 k-point for the optics, 14 empty bands): 42 s on 4 vCPUs (Intel Xeon).", "Together these used 19 vCPU-minutes."]}}